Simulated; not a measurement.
{"formula": "Fe5Si", "space_group": "P4/mmm", "property": "magnetic ground state among collinear orders", "method": {"name": "r²SCAN", "program": "dft", "known_error": "On metals of V to Ni other than oxides and halides in our tests, it told rightly whether a magnet has a net moment or is an antiferromagnet in 82 of 96, made strong magnets' net moments 14% too large on average, and gave moments to 13 of 22 that have no magnetic order. Its competing phases and elements may have used any of our builds. Put on one zero, their energies agreed within 0.13 meV per atom in nine of ten, but about one magnetic run in fifty ended in another state."}, "notes": ["The moments are spins alone, and a site's is that within a sphere whose radius is about 0.4 of its atom's shortest bond.", "A label such as Fe1 counts that element's sites, in the structure's order.", "Moments that are too large can reverse the polarisation's sign, as they do in iron.", "r²SCAN puts the magnetic metals Cr, Fe and Co too low in energy beside many of their compounds, so one that has been made can seem unstable, most of all where that element is among its competing phases.", "In our tests r²SCAN made most magnetic metals' net moments too large, a few by over half. A weak moment can be several times too large, and even a large one may not be real."], "caution": "Some of these results are doubtful; see the notes after them.", "values": {"magnetic_order": "ferromagnetic", "kind_of_order_is_decided_in_this_method": false, "net_moment_μB_per_formula_unit": 12.3, "magnetisation_T": 2.07, "site_moments_μB": {"Fe1": 2.81, "Fe2": 2.29, "Fe3": 2.81, "Si": -0.12}, "spin_polarisation_at_fermi_level_percent": -23, "list_of_orders": [{"order": "parallel spins", "energy_meV_per_magnetic_atom": 0}, {"order": "spins opposed in none of the Fe2–Fe3 pairs at 2.48 Å, all of the Fe2–Fe2 pairs at 2.49 Å, none of the Fe1–Fe3 pairs at 2.50 Å and none of the Fe3–Fe3 pairs at 2.76 Å", "energy_meV_per_magnetic_atom": 19.6}, {"order": "spins opposed in none of the Fe2–Fe3 pairs at 2.48 Å, all of the Fe2–Fe2 pairs at 2.49 Å, half of the Fe1–Fe3 pairs at 2.50 Å and all of the Fe3–Fe3 pairs at 2.76 Å", "energy_meV_per_magnetic_atom": 154}]}, "structure": {"cell": {"a": 2.952, "c": 7.942}, "sites": [["Fe", "1a", 0, 0, 0], ["Fe", "2g", 0, 0, 0.3433], ["Fe", "2h", 0.5, 0.5, 0.1739], ["Si", "1d", 0.5, 0.5, 0.5]], "relaxed_in": "r²SCAN", "starting_structure": "a calculated one from the Alexandria database"}, "ground_state": {"method": "r²SCAN", "program": "dft", "energy_above_hull_meV_per_atom": 55}, "notes_on_the_results": {"notes": ["By their coarse meshes of k-points, the list's energies can be several meV off.", "The polarisation is averaged over about 0.1 eV, and is negative since it favours the minority spin.", "Another structure of this formula, one from Alexandria in space group P-3m1, lies 54 meV per atom below the crystal.", "The magnetic order is undecided, since the lowest states are too close to rank with confidence. One of them has opposed spins and no net moment, and the values are for another.", "This is the lowest state found from 32 collinear starts. The list's distances and energies, per Fe, are from rougher runs with fewer k-points, on the structure relaxed from parallel spins. With the two compared states relaxed and with the full k-points, the best other state lies 1.0 meV per Fe higher. The list leaves out further states, from +242 up.", "The best other state, which lay at +19.6 meV per Fe in the rougher runs, has relaxed into a structure that differs from the ground state's by a strain of up to 3.3% and shifts of up to 0.03 Å. A start with parallel spins that is relaxed from there reaches no clearly lower form."]}}